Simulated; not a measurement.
{"formula": "TiBrCl", "space_group": "Pmn2_1", "property": "effective masses", "method": {"name": "r²SCAN+U+rVV10 without spin–orbit coupling or phonons, as the bare bands' conductivity masses, averaged over each edge's carriers at 300 K", "program": "The DFT code and BoltzTraP2 26.3.1"}, "notes": ["The layers lie in the ab plane.", "A carrier's mass is the harmonic mean over directions.", "The distance to the next band is the least at one k-point, among the states within 0.1 eV of the edge.", "The moments are held in their order, which a real crystal may have lost at 300 K. Another order, even of nearly the same energy, can halve or double a heavy mass.", "Values are capped at 50 mₑ. A heavier mass is only rough, and the interpolation's noise can make it far too light.", "These masses can depend strongly on the U, and with the same U two codes differed by a quarter in one of our tests. Real carriers in such a crystal may hop as small polarons, which are left out.", "The remaining notes are on the crystal's structure and ground state.", "In our tests on five chlorides and bromides, the gap in r²SCAN with a U was up to 1.5 eV too narrow.", "r²SCAN+U+rVV10 can choose the wrong magnetic order, or give one to a crystal that really has none."], "caution": "Some of these results are doubtful; see the notes after them.", "structure": {"cell": {"a": 3.802, "b": 6.575, "c": 12.144}, "sites": [["Ti", "2a", 0, -0.0752, -0.0024], ["Ti", "2a", 0, 0.5647, 0.5], ["Br", "2a", 0, 0.2641, 0.8715], ["Br", "2a", 0, 0.903, 0.626], ["Cl", "2a", 0, 0.2381, 0.3859], ["Cl", "2a", 0, 0.5974, 0.1117]], "relaxed_in": "r²SCAN+U+rVV10 (U = 1.4 eV on Ti)", "starting_structure": "a calculated one from the Open Quantum Materials Database"}, "values": {"electron_mass_mₑ": 8.0, "electron_masses_by_direction_mₑ": {"along a": 4.6, "along b": 6.8, "along c": "over 50"}, "electron_mass_within_layers_mₑ": 5.5, "electron_density_of_states_mass_mₑ": 6.9, "effective_density_of_conduction_states_at_300_K_per_cm3": 4.6e+20, "distance_to_the_next_conduction_band_of_its_spin_eV": 0.0, "hole_mass_mₑ": 14, "hole_masses_by_direction_mₑ": {"along a": 8.1, "along b": 11, "along c": "over 50"}, "hole_mass_within_layers_mₑ": 9.4, "hole_density_of_states_mass_mₑ": 19, "effective_density_of_valence_states_at_300_K_per_cm3": 2e+21, "distance_to_the_next_valence_band_of_its_spin_eV": 0.0}, "ground_state": {"method": "r²SCAN+U+rVV10", "program": "dft", "energy_above_hull_meV_per_atom": 4, "magnetic_order": "antiferromagnetic"}, "notes_on_the_results": {"notes": ["Electrons: 4.64 mₑ along a, 6.76 along b and 110 along c, with a harmonic mean of 8.04. Within the layers the mass runs from 4.64 mₑ along a to 6.76 along b, with a harmonic mean of 5.50. Their density-of-states mass, with all bands and valleys, is 6.92 mₑ. At the edge's own wavevector, the next band of its spin lies 0.03 eV higher. Among the states within 0.1 eV of the edge, that vertical distance falls to zero.", "Holes: 8.06 mₑ along a, 11.3 along b and 420 along c, with a harmonic mean of 13.9. Within the layers the mass runs from 8.06 mₑ along a to 11.3 along b, with a harmonic mean of 9.40. Their density-of-states mass, with all bands and valleys, is 18.6 mₑ. At the edge's own wavevector, the next band of its spin lies 0.03 eV lower. Among the states within 0.1 eV of the edge, that vertical distance falls to zero.", "The magnetic cell is twice as large as the crystal's primitive cell. That folds the bands, so the next band can be the same one, brought from another wavevector.", "The remaining notes are on the crystal's structure and ground state.", "The crystal's relaxation moved far from the starting structure."], "on_the_method": {"known_error": "We have no test on magnets or on bands as narrow as its electrons' and holes', whose masses depend strongly on the functional and the U, and whose real carriers often hop as small polarons."}}, "run_times": {"this_property": ["r²SCAN+U+rVV10 single point with band energies, 6 runs (24 atoms, 60 k-points, spin-polarised): from 50 s (bands at 1 k-point) to 11 min (bands at 320 k-points) on 16 vCPUs (Intel Xeon), summing to 30 min.", "BoltzTraP2, band interpolation and Boltzmann transport (24 atoms, 24 bands, 477 irreducible k-points): 8 s on 4 vCPUs (AMD EPYC).", "Together these used 8.1 vCPU-hours."]}}